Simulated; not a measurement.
{"formula": "Fe6CN", "space_group": "R-3", "property": "optical response and colour of a metal", "method": {"name": "r²SCAN", "program": "dft", "known_error": "In our tests on 21 metals, its reflectance near 633 nm missed the measured one by 4 percentage points in the median, but by 19 to 28 in copper, TiN and AuAl₂, and in an earlier test by 38 in VN."}, "notes": ["The spectrum is that of independent particles, without local fields or spin–orbit coupling. The free electrons' damping isn't calculated, but taken as 0.1 eV. The transitions between bands are smeared by 0.1 eV, and their lifetimes, which would smooth peaks and dips, are left out.", "A reflectance is a flat surface's at normal incidence, and the colour is that of its mirror reflection in daylight. They and ε are means over polarisations. The film is free-standing and has that mean ε, and the sunlight is AM1.5G. The sphere is far smaller than the wavelength, and a value for a range is a mean over photon energy.", "These are the figures of the magnetic order that is given, and can change much with that order. The plasma energy and colour can be far off if the moments are false.", "The lowest plasmon is taken as the first energy at which ε₁ rises through zero with an ε₂ under 2, or under 5 if that zero is sharp. The strongest peak of energy loss can lie far higher. Over 8 eV ε₁ often grazes zero, so the plasmon can be many eV wide, and another zero could have counted. Its energy hasn't been tested against measurement.", "The remaining notes are on the crystal's structure and ground state.", "r²SCAN can give a metal moments that are too large, or that the real one lacks, and can choose the wrong order."], "structure": {"cell": {"a": 4.645, "c": 13.112}, "sites": [["Fe", "18f", 0.0012, 0.3184, 0.7503], ["C", "3a", 0, 0, 0], ["N", "3b", 0, 0, 0.5]], "relaxed_in": "r²SCAN", "starting_structure": "a calculated one from the Alexandria database"}, "values": {"unscreened_plasma_energy_of_free_electrons_eV": 3.65, "polarisation_of_plasmon_and_onset": "none, as they are those of the mean ε", "lowest_plasmon_eV": 12.52, "interband_onset_eV": null, "reflectance_percent": {"450 nm": 51, "550 nm": 55, "633 nm": 55, "650 nm": 55}, "permittivity_at_633_nm": {"ε1": 2.1, "ε2": 24}, "interband_ε2": {"0.5 eV": 59, "0.75 eV": 42, "1 eV": 35, "1.25 eV": 28, "1.5 eV": 25, "2 eV": 24, "3 eV": 16, "5 eV": 8.7}, "colour_CIELAB": {"L*": 79, "a*": 1, "b*": 3, "C*": 3}, "sunlight_absorbed_by_an_opaque_piece_percent": 43, "daylight_through_a_10_nm_film_percent": 22, "width_of_hyperbolic_range_eV": 0.0, "absorption_of_a_small_sphere_in_water_um2_per_um3": {"400 to 700 nm": 14, "700 to 1350 nm": 5.1}, "mean_interband_ε2_from_800_to_2500_nm": 36}, "ground_state": {"method": "r²SCAN", "program": "dft", "energy_above_hull_meV_per_atom": 150, "magnetic_order": "ferromagnetic"}, "notes_on_the_results": {"notes": ["The free electrons' plasma energy is 3.65 eV (3.6 across c and 3.7 along c). The mean ε₁ first rises through zero at 1.30 eV, but with an ε₂ of 27 that is too damped to count as a plasmon. The lowest zero that is sharp, or has little loss, is the plasmon at 12.52 eV.", "The mean ε₂ of the transitions between bands is already over 1 at 0.3 eV, the lowest energy that is looked at, so no onset is given. A clear window, in which it stays under 1 just above the plasmon, is looked for only where the plasmon lies under 5 eV.", "At 633 nm, depending on the polarisation, it reflects 56% across c and 54% along c, a contrast of 2 points.", "The absorption of a small sphere of it in water has no strong, clear peak between 0.5 and 5 eV, but rises to 58 μm² per μm³ by 5 eV. The sphere's plasmon needs ε₁ near −3.5 and a small ε₂.", "From 0.83 eV to 1.41 eV, ε₁ is negative for one polarisation and positive for another, and that is the widest of several such stretches. But to count as hyperbolic it has to be larger in size than ε₂ in both, and no such range is 0.05 eV wide. Within that stretch it comes nearest at 1.04 eV, where ε is 3.2 + 35i across c and −11 + 36i along c."]}, "run_times": {"this_property": ["r²SCAN single point with independent-particle optics (8 atoms, 1,350 k-points, 119 bands, k·p interpolation between the k-points, spin-polarised): 84 s on 16 vCPUs (AMD EPYC)."]}}